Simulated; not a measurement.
{"formula": "Ga3AlO6", "space_group": "P-1", "property": "point defect", "of": {"defect": "N on O's site", "site": ["O", "2i", 0.4497, 0.352, 0.9365]}, "method": {"name": "HSE06 supercell at one k-point, with the atoms held where r²SCAN left them after a search in PBEsol, and corrected for its size", "program": "VASP 6.6.1, with our DFT code for the band gap and the permittivities, and pydefect 0.10.1 for the correction", "known_error": "Only two deep acceptors' levels were checked, which were 0.06 and 0.13 eV deeper than measured."}, "notes": ["Only the nearest neighbours are listed, so longer bonds may be left out.", "The remaining notes are on the crystal's structure and ground state.", "The gap in r²SCAN is typically 20 to 30% too narrow, by our tests."], "caution": "Some of these results are doubtful; see the notes after them.", "values": {"host_band_gap_eV": 4.63, "stable_charges": [0, -1], "further_charges_may_be_stable": true, "transition_levels": [{"charges": "0/-1", "above_valence_band_eV": 1.77, "below_conduction_band_eV": 2.86}]}, "structure": {"cell": {"a": 6.001, "b": 6.244, "c": 6.498, "alpha": 71.31, "beta": 62.51, "gamma": 76.06}, "sites": [["Ga", "2i", 0.0764, 0.3186, 0.1892], ["Ga", "2i", 0.1054, 0.1787, 0.7049], ["Ga", "2i", 0.401, 0.8149, 0.2957], ["Al", "2i", 0.4206, 0.6808, 0.8207], ["O", "2i", 0.0618, 0.6551, 0.0613], ["O", "2i", 0.1294, 0.9929, 0.248], ["O", "2i", 0.2335, 0.3286, 0.3884], ["O", "2i", 0.2851, 0.6709, 0.6145], ["O", "2i", 0.3706, 0.998, 0.7633], ["O", "2i", 0.4497, 0.352, 0.9365]], "relaxed_in": "r²SCAN", "starting_structure": "an ordered model of a disordered alloy, made by putting other elements into a structure from the Materials Project or the Crystallography Open Database and relaxing it with the learned potential PET-OMat"}, "ground_state": {"method": "r²SCAN", "program": "our DFT code", "energy_above_hull_meV_per_atom": 3, "magnetic_order": "none"}, "notes_on_the_results": {"notes": ["Charges from +1 to −1 were calculated, in a supercell of 100 atoms whose images lie 10.4 Å apart. There, at one mean-value k-point, away from Γ, VASP relaxed eight defect structures with PBEsol, and then, with r²SCAN, the best at each charge that the defect held. A relaxation stops, often at its first step in the second functional, once it is predicted to gain under 4 meV more in the first or 8 meV in the second, and that gain is counted. One that runs out of steps may have up to 50 meV left. The size correction (after Kumagai and Oba) uses a static permittivity of 9.2 to 11.9 by axis. Of three sites it is on the one that is lowest at a charge of −1, by 0.21 and 0.23 eV in PBEsol. Its other charges were started only there, and on another site its levels may differ. Of the six sites that O has, only three were calculated.", "VASP then ran HSE06 on three of the defect's structures and on the perfect cell, with the atoms held. Those are the states that were stable in r²SCAN or might become so, and the hybrid hasn't tested any other charge. The valence-band top is the perfect cell's highest level, moved by r²SCAN's step from its k-point to the true top, and the gap of 4.6 eV is HSE06's by our DFT code.", "The study in r²SCAN has these doubts. At a charge of +1, but for the move of the valence-band top to HSE06's, holes are bound hardly more deeply than in the perfect crystal, if at all, and may lie on the host. So that charge isn't counted. Whether a charge more positive than 0 is stable isn't known, since that turns on an energy that this method can't give. The hybrid ran only on its structures, so a level beside a charge of +1 isn't settled here either.", "As the Fermi level rises through the gap, the defect's charge goes from 0 to −1. (0/−1) lies 1.77 eV above the valence-band top and 2.86 eV below the conduction-band bottom. No positive state was found to be stable in the gap (though the crossing (+1/0) lies only 0.27 eV inside the valence band).", "Counting from the valence-band top, the study from r²SCAN's energies, in the same gap, has (+1/0) at 0.42 eV; (0/−1) at 1.93 eV. Not all of that study's levels are settled.", "At a charge of −1, it has 2 Ga at 1.83 to 1.95 Å and 2 Al at 1.90 to 1.93 Å, where O had 2 Ga at 1.86 to 2.09 Å and 2 Al at 1.94 to 2.00 Å. At a charge of 0, with one unpaired electron and 67% of the atoms' spin on one N, it has 2 Ga at 1.87 to 2.10 Å and 2 Al at 1.98 to 2.06 Å, where O had 2 Ga at 1.86 to 2.09 Å and 2 Al at 1.94 to 2.00 Å.", "At a charge of +1, HSE06 leaves a force of 1.1 eV/Å, net of any in the perfect cell, on an atom of a localised state that misses being stable by 0.27 eV, so that state might gain up to some tenths of an eV by relaxing.", "HSE06 often makes so wide a gap too narrow, by a few tenths of an eV or, in the widest, by over 2 eV, so levels may lie further from one edge or both than is given, and one just inside the true gap may be missed."]}, "run_times": {"this_property": ["Our DFT code, r²SCAN single point (20 atoms, 48 k-points): 13 s on 4 vCPUs (AMD EPYC).", "Our DFT code, HSE06 single point with band energies (20 atoms, 3×3×3 k-mesh, bands at 2 k-points): 47 s on 16 vCPUs (AMD EPYC).", "Our DFT code, r²SCAN single point with band energies (20 atoms, 100 k-points, bands at 4 k-points): 10 s on 16 vCPUs (AMD EPYC).", "Our DFT code, r²SCAN DFPT Γ-point phonons, permittivity and Born charges with their ground state (20 atoms, 48 k-points, further k-points of its own for the field's response): 53 s on 16 vCPUs (AMD EPYC).", "pydefect, finite-size charge corrections, 10 runs: 2 to 4 s each on 4 vCPUs, summing to 25 s.", "Its runs, timed or not, include those on the perfect crystal, and the semilocal search for the defect's structures."]}}